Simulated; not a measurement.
{"formula": "Mg2NiH4", "space_group": "C2/c", "property": "orbital make-up of the electronic states", "method": {"name": "r²SCAN, with Löwdin's projections of the states", "program": "our DFT code", "known_error": "In our tests on 61 crystals, our DFT code and VASP agreed within 0.05 eV on a centre and 1 point on a share nine times in ten, but another choice of orbitals often changes a share by 10 to 60% of itself, and typically moves a centre by 0.1 eV, or by 0.3 for an early metal's d and 0.7 for a metal's p."}, "notes": ["Our DFT code projects the states on free atoms' orbitals, made orthogonal by Löwdin's method, and our own script averages over energy, so counts and shares are approximate.", "A shell's centre is the mean energy of the middle 80% of its filled states, over all its element's atoms, and its marks are the means around their 10% and 90% points. Its count includes its share of the bonds, so a formally empty shell has one too.", "Energies are from the valence-band top, and states are counted down to −12 eV. A shell may have gaps between its marks, so its centre is a mean and needn't be a level. Weight in a distant band can pull a mark far out, and the centre too.", "The shares of the highest filled and the lowest empty state are means over any states that are degenerate with them. Those within 0.3 eV can differ, since a flatter band nearby can outweigh that state.", "The remaining notes are on the crystal's structure and ground state.", "The gap in r²SCAN is typically 20 to 30% too narrow, by our tests."], "caution": "Some of these results are doubtful; see the notes after them.", "structure": {"cell": {"a": 14.259, "b": 6.349, "c": 6.426, "beta": 113.52}, "sites": [["Mg", "4e", 0, 0.025, 0.25], ["Mg", "4e", 0, 0.5275, 0.25], ["Mg", "8f", 0.236, 0.0129, 0.9207], ["Ni", "8f", 0.1202, 0.2301, 0.0822], ["H", "8f", 0.0116, 0.2921, 0.0554], ["H", "8f", 0.1235, 0.0106, 0.5771], ["H", "8f", 0.1385, 0.3146, 0.8776], ["H", "8f", 0.2093, 0.3059, 0.3025]], "relaxed_in": "r²SCAN", "starting_structure": "a calculated one from the Materials Project"}, "values": {"filled_shells": {"Ni 3d": {"electrons_per_atom": 9.1, "centre_eV": -1.75, "lower_mark_eV": -4.1, "upper_mark_eV": -0.6}, "H 1s": {"electrons_per_atom": 1.5, "centre_eV": -5.12, "lower_mark_eV": -7.7, "upper_mark_eV": -1.6}}, "shares_within_0.3_eV_of_the_valence_band_top_percent": {"Ni 3d": 59, "H 1s": 28, "the rest": 12}, "shares_within_0.3_eV_of_the_conduction_band_bottom_percent": {"Ni 3d": 18, "H 1s": 12, "the rest": 69}, "shares_of_the_highest_filled_state_percent": {"Ni 3d": 59, "H 1s": 30, "the rest": 11}, "shares_of_the_lowest_empty_state_percent": {"Ni 3d": 21, "H 1s": 10, "the rest": 69}}, "ground_state": {"method": "r²SCAN", "program": "our DFT code", "energy_above_hull_meV_per_atom": 0, "magnetic_order": "none"}, "notes_on_the_results": {"notes": ["The rest of the states lies in shells that aren't named, such as most elements' outer s, or in no orbital, as between the atoms. At the conduction-band bottom it is so large that the named shells are a poor description. Most metals' empty p shells aren't projected on, so their neighbours' counts and shares take in part of that weight."]}, "run_times": {"this_property": ["Our DFT code, r²SCAN single point with density of states (28 atoms, 5×5×5 k-mesh, 10×10×10 k-mesh for the density of states): 49 s on 16 vCPUs (AMD EPYC)."]}}